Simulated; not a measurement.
{"formula": "C18H10Cl2N2O4", "space_group": "P2_1/c", "property": "electric field gradients and quadrupole couplings", "method": {"name": "r²SCAN+rVV10", "program": "dft", "known_error": "In our tests on 74 crystals, 83 quadrupole couplings of various elements lay typically 10% from the measured ones, and within 25% four times in five, though small ones can be far off."}, "notes": ["The gradients are for atoms at rest. Vzz is the tensor's principal value of largest size. A coupling is the size of eQVzz/h, for the isotope's tabulated quadrupole moment Q (Stone, IAEA, INDC(NDS)-0833, 2021). A site's number counts its element's sites in the structure's order.", "Our tests had no ²H, and no ¹⁴N in a molecule. Where water or a CH₃, NH₃ or NH₄ group turns, a measured coupling is an average, and can be far smaller."], "caution": "Some of these results are doubtful; see the notes after them.", "structure": {"cell": {"a": 12.197, "b": 3.72, "c": 17.51, "beta": 114.03}, "sites": [["C", "4e", 0.0104, 0.1621, 0.4338], ["C", "4e", 0.0149, 0.1682, 0.8626], ["C", "4e", 0.0868, 0.6466, 0.7096], ["C", "4e", 0.1028, 0.5244, 0.0708], ["C", "4e", 0.1972, 0.7105, 0.2147], ["C", "4e", 0.2059, 0.553, 0.147], ["C", "4e", 0.3902, 0.1835, 0.9466], ["C", "4e", 0.4076, 0.0218, 0.0301], ["C", "4e", 0.4874, 0.1446, 0.9205], ["H", "4e", 0.0844, 0.5185, 0.7644], ["H", "4e", 0.1004, 0.0631, 0.8674], ["H", "4e", 0.2447, 0.1872, 0.0176], ["H", "4e", 0.2752, 0.7685, 0.7733], ["H", "4e", 0.2901, 0.0541, 0.6503], ["O", "4e", 0.2958, 0.1589, 0.4067], ["O", "4e", 0.3201, 0.0458, 0.0539], ["N", "4e", 0.1104, 0.1334, 0.5042], ["Cl", "4e", 0.4694, 0.1862, 0.3248]], "relaxed_in": "r²SCAN+rVV10", "starting_structure": "a measured one from the Crystallography Open Database"}, "values": {"sites": {"C1": {"Vzz_1e21_V_per_m2": 2.59, "asymmetry": 0.78}, "C2": {"Vzz_1e21_V_per_m2": 2.65, "asymmetry": 0.45}, "C3": {"Vzz_1e21_V_per_m2": 3.56, "asymmetry": 0.11}, "C4": {"Vzz_1e21_V_per_m2": 2.55, "asymmetry": 0.84}, "C5": {"Vzz_1e21_V_per_m2": 3.58, "asymmetry": 0.18}, "C6": {"Vzz_1e21_V_per_m2": 2.95, "asymmetry": 0.42}, "C7": {"Vzz_1e21_V_per_m2": 3.71, "asymmetry": 0.2}, "C8": {"Vzz_1e21_V_per_m2": -3.13, "asymmetry": 0.6}, "C9": {"Vzz_1e21_V_per_m2": 3.41, "asymmetry": 0.2}, "H1": {"Vzz_1e21_V_per_m2": 2.85, "asymmetry": 0.04, "isotope": "2H", "quadrupole_coupling_size_MHz": 0.197, "highest_NQR_line_MHz": 0.15}, "H2": {"Vzz_1e21_V_per_m2": 2.82, "asymmetry": 0.07, "isotope": "2H", "quadrupole_coupling_size_MHz": 0.195, "highest_NQR_line_MHz": 0.15}, "H3": {"Vzz_1e21_V_per_m2": 2.11, "asymmetry": 0.04, "isotope": "2H", "quadrupole_coupling_size_MHz": 0.146, "highest_NQR_line_MHz": 0.111}, "H4": {"Vzz_1e21_V_per_m2": 2.87, "asymmetry": 0.05, "isotope": "2H", "quadrupole_coupling_size_MHz": 0.198, "highest_NQR_line_MHz": 0.151}, "H5": {"Vzz_1e21_V_per_m2": 2.85, "asymmetry": 0.07, "isotope": "2H", "quadrupole_coupling_size_MHz": 0.197, "highest_NQR_line_MHz": 0.151}, "O1": {"Vzz_1e21_V_per_m2": -17.5, "asymmetry": 0.19, "isotope": "17O", "quadrupole_coupling_size_MHz": 10.8, "highest_NQR_line_MHz": 3.23}, "O2": {"Vzz_1e21_V_per_m2": 13.4, "asymmetry": 0.09, "isotope": "17O", "quadrupole_coupling_size_MHz": 8.3, "highest_NQR_line_MHz": 2.49}, "N": {"Vzz_1e21_V_per_m2": -8.15, "asymmetry": 0.3, "isotope": "14N", "quadrupole_coupling_size_MHz": 4.03, "highest_NQR_line_MHz": 3.32}, "Cl": {"Vzz_1e21_V_per_m2": 36.9, "asymmetry": 0.15, "Vzz_axis": "towards a neighbouring C", "isotope": "35Cl", "quadrupole_coupling_size_MHz": 72.9, "highest_NQR_line_MHz": 36.6}}}, "ground_state": {"method": "r²SCAN+rVV10", "program": "dft", "energy_above_hull_meV_per_atom": 317, "magnetic_order": "none"}, "notes_on_the_results": {"notes": ["Among the atoms of Cl, Vzz lies along 2 different directions.", "By Löwdin's projections, Cl's p orbital along the axis of Vzz holds 1.25 electrons, and the two across it 1.93 each on average. These counts move charge from anions to cations, so they compare only between sites with like neighbours, and to about 0.03 electron. In our tests such counts followed large changes of a gradient, but not always those of about 10%.", "Where the asymmetry is near 1, Vzz's sign and axis say little.", "The remaining notes are on the crystal's structure and ground state.", "Its volume ends 6% smaller than in the measured structure from which it began. The calculation leaves out thermal and zero-point expansion.", "In our tests on crystals of molecules, so narrow a gap in r²SCAN+rVV10 was typically 25 to 40% narrower than HSE06's, which may itself be too narrow."]}, "run_times": {"this_property": ["r²SCAN+rVV10 single point with electric field gradients (72 atoms, 60 k-points): 18 s on 16 vCPUs (AMD EPYC).", "r²SCAN+rVV10 single point (72 atoms, 60 k-points): 30 s on 16 vCPUs (AMD EPYC).", "Together these used 13 vCPU-minutes."]}}